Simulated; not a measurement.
{"formula": "La12Ir5Pt2", "space_group": "C2/m", "property": "electric field gradients and quadrupole couplings", "method": {"name": "r²SCAN", "program": "dft", "known_error": "These runs use's own PAW data, which differ from the ground state's."}, "notes": ["The gradients are for atoms at rest. Vzz is the tensor's principal value of largest size. A coupling is the size of eQVzz/h, for the isotope's tabulated quadrupole moment Q (Stone, IAEA, INDC(NDS)-0833, 2021). A site's number counts its element's sites in the structure's order.", "Spin–orbit coupling is left out, which can move the gradients at and beside Ir and Pt. In our tests it moved some heavy elements' by next to nothing, and Bi's in Bi₂Se₃ by over half.", "We haven't compared a gradient at Pt with measurement, so the known error doesn't cover it."], "caution": "Some of these results are doubtful; see the notes after them.", "values": {"sites": {"La1": {"Vzz_1e21_V_per_m2": -9.83, "asymmetry": 0.89, "isotope": "139La", "quadrupole_coupling_size_MHz": 49.0, "highest_NQR_line_MHz": 9.59}, "La2": {"Vzz_1e21_V_per_m2": -7.01, "asymmetry": 0.52, "isotope": "139La", "quadrupole_coupling_size_MHz": 34.9, "highest_NQR_line_MHz": 7.28}, "La3": {"Vzz_1e21_V_per_m2": 7.03, "asymmetry": 0.02, "isotope": "139La", "quadrupole_coupling_size_MHz": 35.0, "highest_NQR_line_MHz": 7.51}, "La4": {"Vzz_1e21_V_per_m2": -6.87, "asymmetry": 0.68, "isotope": "139La", "quadrupole_coupling_size_MHz": 34.2, "highest_NQR_line_MHz": 6.97}, "Ir1": {"Vzz_1e21_V_per_m2": -33.5, "asymmetry": 0.29, "Vzz_axis": "at 87° to its shortest bond (to La)", "isotope": "191Ir", "quadrupole_coupling_size_MHz": 661, "highest_NQR_line_MHz": 335}, "Ir2": {"Vzz_1e21_V_per_m2": -12.9, "asymmetry": 0.69, "Vzz_axis": "at 81° to its shortest bond (to La)", "isotope": "191Ir", "quadrupole_coupling_size_MHz": 255, "highest_NQR_line_MHz": 137}, "Ir3": {"Vzz_1e21_V_per_m2": -23.5, "asymmetry": 0.03, "Vzz_axis": "at 81° to its shortest bond (to La)", "isotope": "191Ir", "quadrupole_coupling_size_MHz": 464, "highest_NQR_line_MHz": 232}, "Pt": {"Vzz_1e21_V_per_m2": 8.02, "asymmetry": 0.92}}}, "structure": {"cell": {"a": 15.556, "b": 7.869, "c": 10.178, "beta": 107.98}, "sites": [["La", "4i", 0.0813, 0, 0.3231], ["La", "4i", 0.4725, 0, 0.6754], ["La", "8j", 0.1318, 0.2461, 0.0098], ["La", "8j", 0.1912, 0.2576, 0.6485], ["Ir", "2a", 0, 0, 0], ["Ir", "4i", 0.2763, 0, 0.5379], ["Ir", "4i", 0.2987, 0, 0.1249], ["Pt", "4h", 0, 0.2118, 0.5]], "relaxed_in": "r²SCAN", "starting_structure": "a calculated one from the Alexandria database"}, "ground_state": {"method": "r²SCAN", "program": "dft", "energy_above_hull_meV_per_atom": 77, "magnetic_order": "none"}, "notes_on_the_results": {"notes": ["By Löwdin's projections in the DFT code, Ir1's d orbitals hold 8.06 electrons, and dxy + dx²−y² − (dxz + dyz)/2 − dz² is −0.05, with z along the axis of Vzz; Ir2's d orbitals hold 8.12 electrons, and dxy + dx²−y² − (dxz + dyz)/2 − dz² is 0.00, with z along the axis of Vzz; Ir3's d orbitals hold 8.12 electrons, and dxy + dx²−y² − (dxz + dyz)/2 − dz² is −0.05, with z along the axis of Vzz. These counts move charge from anions to cations, so they compare only between sites with like neighbours, and to about 0.03 electron. A positive imbalance makes Vzz more positive, but uneven p orbitals, which aren't counted, often outweigh it.", "The gradient at Pt is what is left of large parts that cancel.", "The gradient at Ir1, Ir2 and Ir3 is less sure than the known error says.", "At La1, La2, La3, La4 and Pt, a coarser mesh of k-points may change the gradient by up to a quarter, or by 0.04 × 10²¹ V/m² where it is small.", "Where the asymmetry is near 1, Vzz's sign and axis say little."]}, "run_times": {"this_property": ["r²SCAN single point with electric field gradients (19 atoms, 384 k-points): 2.9 min on 16 vCPUs (Intel Xeon).", "r²SCAN single point with electric field gradients on a coarser k-mesh as a check (19 atoms, 192 k-points): 4.7 min on 4 vCPUs (Intel Xeon).", "r²SCAN single point (19 atoms, 192 k-points): 64 s on 16 vCPUs (Intel Xeon).", "Together these used 81 vCPU-minutes."]}}